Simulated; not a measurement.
{"formula": "K4Ge(P2S6)2", "space_group": "C2/c", "property": "relaxed structure and ground state", "method": {"name": "BEEF-vdW", "program": "VASP 6.6.1", "in_general": "The crystal is relaxed with density functional theory in VASP, a plane-wave PAW code, using BEEF-vdW, a nonlocal van der Waals functional that was trained on molecules, solids and surfaces, with spin. DFT starts from a learned potential's guess (PET-MAD or PET-OMat) where that lies near the starting structure, and from the starting structure too where the guess goes far. A few collinear magnetic orders are tried wherever a moment survives, and the relaxation keeps the starting symmetry unless such an order lowers it. All this is at 0 K, for perfectly ordered crystals, without zero-point energy, spin–orbit coupling or a Hubbard U. VASP gives the energies, forces and stresses, and our own optimiser moves the atoms and the cell, with the stress corrected for the finite cutoff."}, "values": {"volume_Å3_per_atom": 28.41, "density_g_per_cm3": 2.05, "formation_energy_eV_per_atom": -0.709, "band_gap_eV": 2.13, "least_direct_gap_eV": 2.16, "magnetic_order": "none"}, "structure": {"cell": {"a": 12.647, "b": 8.067, "c": 23.819, "beta": 100.89}, "sites": [["K", "8f", 0.1049, 0.0808, 0.1827], ["K", "8f", 0.1862, 0.4819, 0.5443], ["Ge", "4e", 0, 0.5365, 0.25], ["P", "8f", 0.0981, 0.292, 0.8739], ["P", "8f", 0.1448, 0.4341, 0.3829], ["S", "8f", 0.0388, 0.3069, 0.417], ["S", "8f", 0.0596, 0.3253, 0.68], ["S", "8f", 0.0781, 0.2123, 0.9494], ["S", "8f", 0.1388, 0.3741, 0.2923], ["S", "8f", 0.1922, 0.1634, 0.8312], ["S", "8f", 0.2019, 0.0799, 0.5786]], "relaxed_in": "BEEF-vdW", "starting_structure": "a measured one from the Crystallography Open Database", "before_relaxation": {"space_group": "C2/c", "cell": {"a": 12.169, "b": 7.838, "c": 23.185, "beta": 100.19}, "sites": [["K", "8f", 0.0974, 0.0821, 0.1841], ["K", "8f", 0.1862, 0.4786, 0.5458], ["Ge", "4e", 0, 0.5367, 0.25], ["P", "8f", 0.0955, 0.2906, 0.874], ["P", "8f", 0.1473, 0.4357, 0.3834], ["S", "8f", 0.0406, 0.3019, 0.4192], ["S", "8f", 0.0655, 0.3275, 0.6797], ["S", "8f", 0.0764, 0.2097, 0.9511], ["S", "8f", 0.1413, 0.3722, 0.2922], ["S", "8f", 0.1899, 0.159, 0.8285], ["S", "8f", 0.1951, 0.0711, 0.5783]]}}, "measured": ["Measured at an unlisted temperature: a = 12.169 Å, b = 7.838 Å, c = 23.185 Å and β = 100.19° (Morris et al., Journal of the American Chemical Society, 2012; COD 4119038). The relaxed volume is 9.6% larger. In the measured cell, the relaxed fractional coordinates put every atom within 0.11 Å of its measured place."], "notes_on_the_results": {"notes": ["Relaxed K₄Ge(P₂S₆)₂: space group C2/c, 42 atoms in the primitive cell, 28.41 Å³ per atom, 2.05 g/cm³", "Neighbours: K1 has 6 S at 3.24 to 3.59 Å [2 more S at 4.02 Å]. K2 has 7 S at 3.34 to 3.58 Å [2 more S at 4.01 to 4.07 Å]. Ge has 4 S (2 at 2.25 and 2 at 2.27 Å) [GeS₄ tetrahedron, angles 106 to 121°]. P1 and P2 have 3 S at 1.97 to 2.20 Å and 1 P at 2.29 Å. S1 and S6 have 1 P at 1.98 Å and 3 K at 3.24 to 3.58 Å. S2 has 1 P at 2.18 Å, 1 Ge at 2.25 Å (P–S–Ge 96°) and 1 K at 3.32 Å. S3 and S5 have 1 P at 1.97 to 2.00 Å and 2 K at 3.36 to 3.49 Å. S4 has 1 P at 2.20 Å, 1 Ge at 2.27 Å (P–S–Ge 101°) and 2 K at 3.49 and 3.59 Å. The shortest K–P distance is 3.80 Å.", "Formation energy: −0.709 eV per atom, from bcc K (space group Im-3m), Ge (space group Fd-3m), black P (space group Cmce; measured enthalpies usually start from red P or else from white P, which lies higher) and orthorhombic S₈ (space group Fddd).", "Magnetism: no moments survive from a start with parallel spins.", "Band gap (BEEF-vdW): 2.13 eV, indirect, from a point near k = (0.42, 0.03, −0.56) to a point near k = (0, 0.17, 0). At their nearest, the two edges' k-points lie 0.26 Å⁻¹ apart. The least direct gap is 2.16 eV, at Γ. Here k is in the reciprocal axes of the conventional cell."]}, "run_times": {"this_calculation": ["The learned potential PET-MAD, first guess at the structure, which DFT may not use (42 atoms): 14 s on 4 vCPUs (AMD EPYC).", "VASP, BEEF-vdW single point, 2 runs (42 atoms): 3.0 min (9 k-points, spin-polarised, light settings) and 4.2 min (16 k-points) on 32 vCPUs.", "The learned potential PET-OMat, finite-difference Hessian to precondition DFT's relaxation (42 atoms): 11 s on 4 vCPUs (AMD EPYC).", "VASP, BEEF-vdW relaxation (42 atoms, 9 k-points, 4 steps): 12 min on 32 vCPUs (AMD EPYC).", "VASP, BEEF-vdW single point with band energies (42 atoms, 9 k-points, bands at 100 k-points): 34 min on 32 vCPUs (AMD EPYC).", "Together these used 28 vCPU-hours."]}}